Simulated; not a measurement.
{"material": "amorphous SiO₂/largely crystalline HfO₂ with an oxide layer of 75% Zr and 25% Pr", "family": "dipole layers between amorphous silica and largely crystalline hafnia", "design": {"dopant": "Pr", "codopant": "Zr", "share": 75}, "added_cations_1e14_per_cm2": {"Pr": 1.81, "Zr": 5.44}, "method": "Learned potentials made this structure. NEP89 quenched the two films, and PET-MAD relaxed them, and then, with every mass set to 25 u, melted the middle of the stack at 5000 K, held it at 3200 K for 4.5 ps, cooled it to 1400 K in 9 ps and then to 100 K, and relaxed it. r²SCAN in our DFT code at 500 eV (PAW, Γ point, dipole correction) then relaxed it for up to 12 steps, towards 0.12 eV/Å. Atoms tagged 0 stayed where the potentials put them, and those tagged 2 moved as one body. The undoped stacks' and crystalline oxides' values were calculated beforehand in our DFT code, with the same PAW files. A threshold shift is the vacuum step of a blank, which is the same stack with a layer of HfO₂, less this stack's. The learned potential is poor for open 4f shells, so it melted La in place of Pr, and only the DFT relaxation tells the two apart. There Pr is trivalent, with its 4f electrons held in the core, so their levels are left out of the gap.", "check_against_measurements": "This method missed its check: for six elements, differences between mean shifts were 0.32 V off, where 0.25 was allowed and predicting no change gives 0.44. That supports a large change's direction, and not its size. The other quantities are unchecked. No measured shift was compared for Pr. No measured shift was compared for Zr.", "limits": "There is no silicon channel, gate metal or fixed charge, and the layer was put at the interface by hand. The potentials have no explicit long-range electrostatics. PET-MAD's energies favour large dipoles more than r²SCAN's do, so it probably exaggerates differences between layers. The slab's free faces can set its gap. The melt's height is fixed by an assumed volume for each oxide, which the added thickness mostly repeats.", "note": "This is one small glass. Its step scatters from glass to glass by 0.6 to 1.2 V, depending on the layer, so only the mean of many is a prediction. A state's shares are as our DFT code divides it among the atoms, and another division would give other shares.", "caution": "Some of these results are doubtful; see the notes after them.", "zero_of_the_shifts": "The blank only adds HfO₂ to HfO₂, which should shift nothing, yet its vacuum step lies 0.26 ± 0.05 V from that of the stack with no layer, for an unknown cause. So the zero of these shifts is unsure by about that much, and those from the blank were mostly more negative than the measured ones.", "threshold_shift_of_all_cells_V": {"mean": -0.261, "standard_error": 0.068, "cells": 128, "mean_from_the_stack_with_no_layer": 0.004}, "r2SCAN": {"vacuum_step_hafnia_less_silica_eV": -0.271, "slab_gap_eV": 3.3, "highest_filled_state_shares": {"O": 0.96, "Si": 0.0, "Hf": 0.04, "Zr": 0.0, "Pr": 0.0}, "lowest_empty_state_shares": {"O": 0.3, "Si": 0.03, "Hf": 0.01, "Zr": 0.66, "Pr": 0.0}, "threshold_shift_V": -0.68, "largest_force_left_eV_per_angstrom": 0.114, "dopants": {"Pr": {"effective_coordination_number": 5.24, "oxygen_bond_angstrom": 2.44, "share_of_its_oxygens_on_Si": 0.5, "share_of_its_oxygens_on_Hf": 0.75}, "Zr": {"effective_coordination_number": 5.46, "oxygen_bond_angstrom": 2.098, "share_of_its_oxygens_on_Si": 0.52, "share_of_its_oxygens_on_Hf": 0.52}}, "Si_O_Si_bridges": 38, "oxygens_on_one_Si": 20, "O_O_bonds": 0}, "structure_from_the_learned_potentials": {"cell_angstrom": [10.5, 10.5, 29.0], "elements": "O O O O Si O O Si O O O Si O O Si O O Si O O O O O O O O O O Si O Si O Si O O Si O Si O O O O Si O Si O O Si O O Si Si Si O O Si O O O O O Si Si O Si Si O Si Si Si O O O O O O O O O O Hf Hf Hf Hf Hf O Hf O O Hf Hf O O O O O O O O Hf O O O Hf Hf O Hf O O Hf Hf O Hf O O Hf O O O O O O Hf O O Hf Hf Hf O O Hf Hf Hf O Hf O O O O O O O O O Zr Zr O Zr Zr O O Pr O O O Pr O O O Zr O Zr O O O O O", "tags": "01000010101100001000110010110110011101110110101010101000111111100011011021212121222121112212122222112212122111122221211112211211211122221111122111111111111111111111111", "positions_angstrom": [[1.927, 1.31, 7.677], [6.412, 8.953, 11.45], [3.949, 4.829, 5.906], [0.362, 1.265, 5.556], [1.901, 1.433, 6.044], [4.692, 8.739, 5.422], [7.815, 6.308, 12.042], [2.369, 4.428, 6.036], [1.04, 0.022, 9.812], [0.579, 6.617, 7.48], [9.426, 7.733, 10.429], [7.41, 5.24, 13.201], [9.398, 4.539, 7.257], [5.057, 4.369, 8.106], [8.849, 8.543, 6.101], [2.846, 0.21, 5.53], [0.577, 3.966, 12.011], [0.757, 1.27, 8.793], [10.086, 7.746, 5.38], [2.122, 8.178, 5.901], [7.452, 1.038, 11.209], [8.91, 8.525, 13.004], [7.41, 8.107, 5.469], [7.438, 3.297, 8.482], [5.288, 2.502, 9.995], [5.612, 6.641, 6.715], [7.211, 7.042, 9.455], [2.46, 5.458, 13.127], [5.364, 5.053, 6.676], [1.098, 4.146, 18.535], [5.544, 4.292, 15.144], [6.166, 9.104, 7.54], [8.04, 3.655, 7.005], [0.025, 6.501, 12.434], [0.276, 5.047, 9.602], [8.399, 8.152, 9.224], [9.86, 1.13, 7.989], [2.015, 0.012, 11.131], [4.618, 2.966, 12.387], [0.71, 2.55, 9.805], [2.357, 2.89, 5.482], [7.976, 9.675, 9.513], [10.319, 7.797, 16.539], [6.804, 4.389, 6.194], [1.145, 3.968, 10.473], [1.598, 4.3, 7.491], [2.726, 4.355, 10.598], [5.981, 8.136, 6.232], [5.007, 0.581, 12.279], [1.528, 5.65, 5.281], [4.486, 1.774, 11.237], [9.491, 1.085, 6.402], [6.005, 3.745, 9.244], [8.904, 10.156, 5.95], [3.611, 9.394, 7.728], [0.962, 7.053, 5.962], [5.327, 5.403, 16.24], [3.006, 9.268, 11.363], [8.103, 3.78, 12.96], [4.807, 7.777, 9.378], [5.818, 5.062, 10.328], [6.846, 10.232, 10.53], [5.81, 6.804, 10.241], [8.875, 8.168, 7.676], [4.966, 9.235, 8.619], [0.256, 5.11, 7.995], [4.899, 6.84, 11.678], [0.817, 5.233, 13.08], [3.306, 9.262, 6.128], [9.168, 7.291, 11.983], [5.422, 10.42, 9.628], [8.444, 2.309, 6.182], [2.692, 6.856, 23.657], [8.725, 8.215, 16.346], [2.688, 1.607, 23.66], [4.001, 5.216, 18.716], [6.189, 9.296, 23.716], [1.605, 2.79, 16.189], [4.437, 1.646, 21.706], [0.997, 1.061, 18.17], [9.69, 5.485, 22.185], [4.44, 2.9, 23.29], [0.941, 8.148, 23.287], [10.414, 1.354, 16.333], [7.938, 8.149, 23.287], [9.539, 3.109, 19.62], [7.714, 9.581, 18.085], [9.805, 10.282, 14.901], [7.939, 1.649, 21.705], [0.94, 2.898, 23.288], [0.662, 9.651, 19.195], [2.69, 9.297, 23.719], [6.588, 9.621, 16.388], [0.941, 4.37, 21.899], [0.936, 1.648, 21.704], [2.69, 4.048, 23.717], [9.688, 6.853, 23.658], [7.937, 6.898, 21.703], [9.804, 2.255, 14.556], [5.739, 1.737, 13.96], [6.188, 6.855, 23.657], [9.69, 4.044, 23.711], [2.191, 8.233, 19.128], [2.692, 0.235, 22.19], [9.663, 4.774, 18.342], [6.189, 1.606, 23.66], [6.19, 5.485, 22.186], [5.743, 5.029, 13.569], [9.144, 8.562, 19.195], [8.002, 6.948, 19.713], [0.979, 2.392, 19.71], [7.939, 9.622, 21.9], [6.19, 0.235, 22.19], [9.69, 9.293, 23.711], [6.19, 4.047, 23.714], [4.453, 3.459, 19.611], [4.438, 6.896, 21.7], [0.404, 9.11, 17.32], [2.967, 1.358, 10.891], [7.369, 0.627, 13.997], [8.694, 0.836, 17.66], [4.439, 4.37, 21.9], [4.439, 8.147, 23.287], [0.077, 6.322, 17.218], [4.622, 0.676, 15.12], [7.94, 2.9, 23.288], [7.987, 1.777, 19.556], [3.791, 9.206, 19.075], [4.44, 9.62, 21.901], [6.251, 5.726, 20.069], [8.988, 3.992, 15.036], [3.23, 1.628, 16.382], [9.691, 0.235, 22.188], [0.944, 9.621, 21.901], [2.69, 5.484, 22.187], [7.939, 4.371, 21.898], [6.807, 0.098, 19.581], [7.815, 5.768, 18.022], [9.584, 5.762, 20.084], [9.856, 0.487, 20.134], [6.391, 2.888, 19.468], [9.69, 1.603, 23.66], [0.939, 6.896, 21.703], [0.264, 4.857, 14.526], [4.012, 4.94, 12.023], [7.921, 9.234, 14.687], [3.876, 2.683, 17.882], [4.66, 8.872, 12.51], [4.679, 9.116, 15.836], [4.366, 7.774, 17.339], [7.992, 5.735, 14.619], [9.26, 1.428, 12.547], [2.576, 0.064, 20.021], [9.406, 3.36, 16.86], [1.712, 0.388, 15.555], [2.3, 4.903, 16.865], [6.787, 3.227, 15.171], [3.764, 10.306, 17.411], [6.425, 8.061, 18.835], [1.196, 9.511, 14.288], [0.66, 7.786, 15.134], [5.638, 6.231, 18.109], [4.286, 3.252, 15.061], [2.685, 3.12, 20.365], [5.907, 8.596, 14.164], [1.027, 0.101, 12.446], [3.294, 8.924, 14.198]]}, "structure_after_r2SCAN": {"cell_angstrom": [10.5, 10.5, 29.0], "elements": "O O O O Si O O Si O O O Si O O Si O O Si O O O O O O O O O O Si O Si O Si O O Si O Si O O O O Si O Si O O Si O O Si Si Si O O Si O O O O O Si Si O Si Si O Si Si Si O O O O O O O O O O Hf Hf Hf Hf Hf O Hf O O Hf Hf O O O O O O O O Hf O O O Hf Hf O Hf O O Hf Hf O Hf O O Hf O O O O O O Hf O O Hf Hf Hf O O Hf Hf Hf O Hf O O O O O O O O O Zr Zr O Zr Zr O O Pr O O O Pr O O O Zr O Zr O O O O O", "tags": "01000010101100001000110010110110011101110110101010101000111111100011011021212121222121112212122222112212122111122221211112211211211122221111122111111111111111111111111", "positions_angstrom": [[1.927, 1.31, 7.677], [6.482, 9.015, 11.391], [3.949, 4.829, 5.906], [0.362, 1.265, 5.556], [1.901, 1.433, 6.044], [4.692, 8.739, 5.422], [7.903, 6.371, 11.932], [2.369, 4.428, 6.036], [1.108, 0.006, 9.764], [0.579, 6.617, 7.48], [9.483, 7.814, 10.35], [7.506, 5.321, 13.099], [9.398, 4.539, 7.257], [5.057, 4.369, 8.106], [8.849, 8.543, 6.101], [2.846, 0.21, 5.53], [0.623, 3.99, 12.003], [0.757, 1.27, 8.793], [10.086, 7.746, 5.38], [2.122, 8.178, 5.901], [7.502, 1.124, 11.13], [9.001, 8.592, 12.901], [7.41, 8.107, 5.469], [7.438, 3.297, 8.482], [5.324, 2.533, 9.986], [5.612, 6.641, 6.715], [7.22, 7.102, 9.435], [2.502, 5.545, 13.065], [5.364, 5.053, 6.676], [1.584, 4.349, 18.403], [5.7, 4.466, 15.076], [6.166, 9.104, 7.54], [8.04, 3.655, 7.005], [0.108, 6.548, 12.277], [0.291, 5.027, 9.596], [8.403, 8.213, 9.209], [9.86, 1.13, 7.989], [2.06, 0.086, 11.1], [4.672, 3.028, 12.36], [0.701, 2.53, 9.84], [2.357, 2.89, 5.482], [7.994, 9.746, 9.441], [10.676, 7.96, 16.319], [6.804, 4.389, 6.194], [1.188, 3.969, 10.464], [1.598, 4.3, 7.491], [2.767, 4.354, 10.574], [5.981, 8.136, 6.232], [5.085, 0.646, 12.265], [1.528, 5.65, 5.281], [4.535, 1.821, 11.234], [9.491, 1.085, 6.402], [6.022, 3.776, 9.245], [8.904, 10.156, 5.95], [3.611, 9.394, 7.728], [0.962, 7.053, 5.962], [5.543, 5.609, 16.16], [2.999, 9.342, 11.507], [8.156, 3.847, 12.865], [4.799, 7.786, 9.376], [5.853, 5.109, 10.304], [6.889, 10.31, 10.48], [5.838, 6.853, 10.242], [8.875, 8.168, 7.676], [4.966, 9.235, 8.619], [0.256, 5.11, 7.995], [4.963, 6.901, 11.683], [0.864, 5.32, 13.015], [3.306, 9.262, 6.128], [9.252, 7.357, 11.897], [5.432, 10.442, 9.597], [8.444, 2.309, 6.182], [3.22, 7.183, 23.483], [9.073, 8.4, 16.237], [3.216, 1.934, 23.486], [4.52, 5.407, 18.679], [6.718, 9.624, 23.542], [1.865, 3.033, 16.033], [4.965, 1.974, 21.532], [1.534, 1.27, 17.898], [10.219, 5.812, 22.012], [4.968, 3.227, 23.116], [1.469, 8.476, 23.114], [10.724, 1.62, 16.141], [8.467, 8.476, 23.114], [10.056, 3.364, 19.501], [8.107, 9.836, 17.952], [10.036, 10.468, 14.722], [8.467, 1.976, 21.531], [1.468, 3.226, 23.115], [1.064, 9.882, 18.914], [3.219, 9.624, 23.546], [6.929, 9.87, 16.292], [1.47, 4.698, 21.726], [1.464, 1.975, 21.53], [3.219, 4.375, 23.544], [10.217, 7.18, 23.484], [8.465, 7.226, 21.529], [9.903, 2.461, 14.483], [5.939, 1.887, 13.882], [6.716, 7.183, 23.484], [10.218, 4.372, 23.537], [2.559, 8.51, 19.077], [3.221, 0.562, 22.017], [10.192, 5.013, 18.197], [6.718, 1.934, 23.486], [6.718, 5.812, 22.013], [5.849, 5.116, 13.475], [9.633, 8.869, 18.996], [8.532, 7.21, 19.539], [1.492, 2.584, 19.53], [8.468, 9.949, 21.726], [6.718, 0.563, 22.016], [10.219, 9.62, 23.537], [6.719, 4.374, 23.541], [4.904, 3.615, 19.512], [4.966, 7.224, 21.527], [0.877, 9.26, 17.028], [3.034, 1.398, 10.837], [7.565, 0.807, 13.878], [9.166, 1.048, 17.522], [4.968, 4.697, 21.726], [4.968, 8.474, 23.114], [0.548, 6.526, 17.011], [4.856, 0.902, 15.11], [8.469, 3.227, 23.114], [8.492, 2.075, 19.379], [4.191, 9.429, 19.051], [4.968, 9.947, 21.727], [6.792, 6.032, 19.929], [9.07, 4.15, 15.041], [3.394, 1.77, 16.376], [10.22, 0.562, 22.014], [1.472, 9.948, 21.727], [3.219, 5.812, 22.014], [8.468, 4.699, 21.725], [7.296, 0.39, 19.467], [8.294, 5.995, 17.866], [10.12, 6.056, 19.898], [10.423, 0.794, 19.934], [6.877, 3.146, 19.238], [10.218, 1.93, 23.487], [1.467, 7.223, 21.529], [0.266, 5.026, 14.445], [4.055, 4.991, 12.006], [8.204, 9.415, 14.597], [4.174, 2.935, 17.764], [4.791, 8.96, 12.541], [4.991, 9.324, 15.816], [4.794, 7.996, 17.346], [8.054, 5.848, 14.515], [9.376, 1.649, 12.441], [3.078, 0.402, 19.863], [9.677, 3.57, 16.813], [1.958, 0.655, 15.31], [2.913, 5.031, 16.775], [6.911, 3.366, 15.149], [4.075, 10.475, 17.36], [6.942, 8.299, 18.688], [1.444, 9.701, 14.134], [0.822, 7.951, 14.817], [6.124, 6.45, 18.018], [4.378, 3.533, 15.02], [3.145, 3.367, 20.266], [6.128, 8.788, 14.108], [1.03, 0.321, 12.351], [3.537, 9.057, 14.26]]}, "notes_on_the_results": {"known_limit": "Where our DFT code holds a lanthanide's 4f shell in the core, it uses pslibrary's PAW files with an added f projector. That projector was set by agreement with VASP, so a repeat in VASP isn't wholly independent. "}, "run_times": ["melt and quench of 2 cells with the learned potential PET-MAD, 64 runs (167 atoms): 2,138 to 7,939 s each on 4 vCPUs (AMD EPYC, Intel Xeon).", "r²SCAN relaxation in our DFT code, 128 runs (167 atoms): 136 to 1,283 s each on 16 vCPUs (AMD EPYC, Intel Xeon).", "HSE06 single point in our DFT code, 4 runs (167 atoms): 531 to 1,352 s each on 16 vCPUs (AMD EPYC, Intel Xeon)."]}